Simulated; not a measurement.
{"series": "decomposition of an adsorbed fragment, as the site changes (reaction: SnH₂* → SnH* + H*; crystal: Ge; face: (001)-2×1; cover of the other sites: none)", "what_changes": "the site", "about": "These values are gathered from the members' own records, and the series may have further members that aren't given here. A pair of members is compared in the methods that have both. The methods disagree on it if two put it in opposite orders, each by more than any stated margin, and it's otherwise too close to tell if one is within that margin. Signs are counted likewise. A percentage is null where the mean size is within the margin. Agreement between methods doesn't show that they're right.", "quantities": [{"quantity": "the barrier from the lowest earlier minimum on the surface to the saddle, in eV", "methods_and_checks": ["Plane-wave PAW DFT on slabs in the DFT code, with no zero-point terms. A learned potential proposed the structures, r²SCAN+rVV10 converged them, and any other method is a single point on those. This sort of step missed our check against measurements. Against a barrier that we estimated from the measured lifetime of SiH₃ on Si(001) and an assumed prefactor, with zero-point terms added and the lowest of our mechanisms, r²SCAN+rVV10 was 0.34 eV too low (36% of its size). On the same structures the error was 0.34 eV (37%) in HSE06-D3(BJ), 0.53 eV (56%) in rev-vdW-DF2, 0.40 eV (43%) in RPBE. RPBE has no dispersion term, so can put a state that dispersion binds, as it does a large adsorbed molecule, far too high. The methods' agreement is therefore also counted without it."], "members": [{"member": "bridging neighbouring atoms of two dimers in one row (Ge and Ge)", "note": "Its own record lists a doubt.", "r²SCAN+rVV10": 0.6, "HSE06-D3(BJ)": 0.69, "rev-vdW-DF2": 0.56, "RPBE": 0.63}, {"member": "bridging the two atoms of one dimer (Ge and Ge)", "r²SCAN+rVV10": 0.47, "HSE06-D3(BJ)": 0.54, "rev-vdW-DF2": 0.33, "RPBE": 0.42}], "agreement": {"margin": 0.03, "all methods but RPBE": {"on_each_member's_sign": {"agree": 2, "disagree": 0}, "on_each_pair's_order": {"agree": 1, "disagree": 0}}, "all methods": {"on_each_member's_sign": {"agree": 2, "disagree": 0}, "on_each_pair's_order": {"agree": 1, "disagree": 0}}, "HSE06-D3(BJ) against r²SCAN+rVV10": {"on_each_member's_sign": {"agree": 2, "disagree": 0}, "on_each_pair's_order": {"agree": 1, "disagree": 0}, "mean_difference": 0.08, "mean_absolute_difference_as_percent_of_the_mean_size": 15.0, "mean_absolute_difference_in_changes_between_members_as_percent_of_their_mean_size": 15.4}, "rev-vdW-DF2 against r²SCAN+rVV10": {"on_each_member's_sign": {"agree": 2, "disagree": 0}, "on_each_pair's_order": {"agree": 1, "disagree": 0}, "mean_difference": -0.09, "mean_absolute_difference_as_percent_of_the_mean_size": 16.8, "mean_absolute_difference_in_changes_between_members_as_percent_of_their_mean_size": 76.9}, "RPBE against r²SCAN+rVV10": {"on_each_member's_sign": {"agree": 2, "disagree": 0}, "on_each_pair's_order": {"agree": 1, "disagree": 0}, "mean_difference": -0.01, "mean_absolute_difference_as_percent_of_the_mean_size": 7.5, "mean_absolute_difference_in_changes_between_members_as_percent_of_their_mean_size": 61.5}}}, {"quantity": "the largest rise on the whole way from the reactants to the products, any desorption included, in eV", "methods_and_checks": ["Plane-wave PAW DFT on slabs in the DFT code, with no zero-point terms. A learned potential proposed the structures, r²SCAN+rVV10 converged them, and any other method is a single point on those. This sort of step missed our check against measurements. Against a barrier that we estimated from the measured lifetime of SiH₃ on Si(001) and an assumed prefactor, with zero-point terms added and the lowest of our mechanisms, r²SCAN+rVV10 was 0.34 eV too low (36% of its size). On the same structures the error was 0.34 eV (37%) in HSE06-D3(BJ), 0.53 eV (56%) in rev-vdW-DF2, 0.40 eV (43%) in RPBE. RPBE has no dispersion term, so can put a state that dispersion binds, as it does a large adsorbed molecule, far too high. The methods' agreement is therefore also counted without it."], "members": [{"member": "bridging neighbouring atoms of two dimers in one row (Ge and Ge)", "note": "Its own record lists a doubt.", "r²SCAN+rVV10": 0.6, "HSE06-D3(BJ)": 0.69, "rev-vdW-DF2": 0.56, "RPBE": 0.63}, {"member": "bridging the two atoms of one dimer (Ge and Ge)", "r²SCAN+rVV10": 0.47, "HSE06-D3(BJ)": 0.54, "rev-vdW-DF2": 0.33, "RPBE": 0.42}], "agreement": {"margin": 0.03, "all methods but RPBE": {"on_each_member's_sign": {"agree": 2, "disagree": 0}, "on_each_pair's_order": {"agree": 1, "disagree": 0}}, "all methods": {"on_each_member's_sign": {"agree": 2, "disagree": 0}, "on_each_pair's_order": {"agree": 1, "disagree": 0}}, "HSE06-D3(BJ) against r²SCAN+rVV10": {"on_each_member's_sign": {"agree": 2, "disagree": 0}, "on_each_pair's_order": {"agree": 1, "disagree": 0}, "mean_difference": 0.08, "mean_absolute_difference_as_percent_of_the_mean_size": 15.0, "mean_absolute_difference_in_changes_between_members_as_percent_of_their_mean_size": 15.4}, "rev-vdW-DF2 against r²SCAN+rVV10": {"on_each_member's_sign": {"agree": 2, "disagree": 0}, "on_each_pair's_order": {"agree": 1, "disagree": 0}, "mean_difference": -0.09, "mean_absolute_difference_as_percent_of_the_mean_size": 16.8, "mean_absolute_difference_in_changes_between_members_as_percent_of_their_mean_size": 76.9}, "RPBE against r²SCAN+rVV10": {"on_each_member's_sign": {"agree": 2, "disagree": 0}, "on_each_pair's_order": {"agree": 1, "disagree": 0}, "mean_difference": -0.01, "mean_absolute_difference_as_percent_of_the_mean_size": 7.5, "mean_absolute_difference_in_changes_between_members_as_percent_of_their_mean_size": 61.5}}}, {"quantity": "the reaction energy, in eV", "methods_and_checks": ["Plane-wave PAW DFT on slabs in the DFT code, with no zero-point terms. A learned potential proposed the structures, r²SCAN+rVV10 converged them, and any other method is a single point on those. This sort of step missed our check against measurements. Against a barrier that we estimated from the measured lifetime of SiH₃ on Si(001) and an assumed prefactor, with zero-point terms added and the lowest of our mechanisms, r²SCAN+rVV10 was 0.34 eV too low (36% of its size). On the same structures the error was 0.34 eV (37%) in HSE06-D3(BJ), 0.53 eV (56%) in rev-vdW-DF2, 0.40 eV (43%) in RPBE. RPBE has no dispersion term, so can put a state that dispersion binds, as it does a large adsorbed molecule, far too high. The methods' agreement is therefore also counted without it."], "members": [{"member": "bridging neighbouring atoms of two dimers in one row (Ge and Ge)", "note": "Its own record lists a doubt.", "r²SCAN+rVV10": -0.85, "HSE06-D3(BJ)": -0.87, "rev-vdW-DF2": -0.81, "RPBE": -0.67}, {"member": "bridging the two atoms of one dimer (Ge and Ge)", "r²SCAN+rVV10": -0.98, "HSE06-D3(BJ)": -1.02, "rev-vdW-DF2": -1.04, "RPBE": -0.88}], "agreement": {"margin": 0.03, "all methods but RPBE": {"on_each_member's_sign": {"agree": 2, "disagree": 0}, "on_each_pair's_order": {"agree": 1, "disagree": 0}}, "all methods": {"on_each_member's_sign": {"agree": 2, "disagree": 0}, "on_each_pair's_order": {"agree": 1, "disagree": 0}}, "HSE06-D3(BJ) against r²SCAN+rVV10": {"on_each_member's_sign": {"agree": 2, "disagree": 0}, "on_each_pair's_order": {"agree": 1, "disagree": 0}, "mean_difference": -0.03, "mean_absolute_difference_as_percent_of_the_mean_size": 3.3, "mean_absolute_difference_in_changes_between_members_as_percent_of_their_mean_size": 15.4}, "rev-vdW-DF2 against r²SCAN+rVV10": {"on_each_member's_sign": {"agree": 2, "disagree": 0}, "on_each_pair's_order": {"agree": 1, "disagree": 0}, "mean_difference": -0.01, "mean_absolute_difference_as_percent_of_the_mean_size": 5.5, "mean_absolute_difference_in_changes_between_members_as_percent_of_their_mean_size": 76.9}, "RPBE against r²SCAN+rVV10": {"on_each_member's_sign": {"agree": 2, "disagree": 0}, "on_each_pair's_order": {"agree": 1, "disagree": 0}, "mean_difference": 0.14, "mean_absolute_difference_as_percent_of_the_mean_size": 15.3, "mean_absolute_difference_in_changes_between_members_as_percent_of_their_mean_size": 61.5}}}]}